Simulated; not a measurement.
{"formula": "BaCaCuGe2Si", "space_group": "Fmmm", "property": "optical response and colour of a metal", "method": {"name": "r²SCAN", "program": "dft", "known_error": "In our tests on 21 metals, its reflectance near 633 nm missed the measured one by 4 percentage points in the median, but by 19 to 28 in copper, TiN and AuAl₂, and in an earlier test by 38 in VN."}, "notes": ["The spectrum is that of independent particles, without local fields or spin–orbit coupling. The free electrons' damping isn't calculated, but taken as 0.1 eV. The transitions between bands are smeared by 0.1 eV, and their lifetimes, which would smooth peaks and dips, are left out.", "A reflectance is a flat surface's at normal incidence, and the colour is that of its mirror reflection in daylight. They and ε are means over polarisations. The film is free-standing and has that mean ε, and the sunlight is AM1.5G. The sphere is far smaller than the wavelength, and a value for a range is a mean over photon energy.", "The lowest plasmon is taken as the first energy at which ε₁ rises through zero with an ε₂ under 2, or under 5 if that zero is sharp. The strongest peak of energy loss can lie far higher. Over 8 eV ε₁ often grazes zero, so the plasmon can be many eV wide, and another zero could have counted. Its energy hasn't been tested against measurement."], "values": {"unscreened_plasma_energy_of_free_electrons_eV": 1.82, "least_unscreened_plasma_energy_over_polarisations_eV": 1.4, "polarisation_of_plasmon_and_onset": "along c", "lowest_plasmon_eV": 12.27, "interband_onset_eV": null, "reflectance_percent": {"450 nm": 45, "550 nm": 44, "633 nm": 42, "650 nm": 42}, "permittivity_at_633_nm": {"ε1": 11, "ε2": 17}, "interband_ε2": {"0.5 eV": 29, "0.75 eV": 18, "1 eV": 8.7, "1.25 eV": 8.4, "1.5 eV": 11, "2 eV": 17, "3 eV": 14, "5 eV": 7.2}, "colour_CIELAB": {"L*": 72, "a*": -1, "b*": 0, "C*": 1}, "sunlight_absorbed_by_an_opaque_piece_percent": 58, "daylight_through_a_10_nm_film_percent": 27, "width_of_hyperbolic_range_eV": 0.0, "absorption_of_a_small_sphere_in_water_um2_per_um3": {"400 to 700 nm": 11, "700 to 1350 nm": 5.1}, "mean_interband_ε2_from_800_to_2500_nm": 14}, "structure": {"cell": {"a": 8.402, "b": 9.43, "c": 14.406}, "sites": [["Ba", "8h", 0, 0.2479, 0], ["Ca", "8f", 0.25, 0.25, 0.25], ["Cu", "8i", 0, 0, 0.3287], ["Ge", "16n", 0.2485, 0, 0.4101], ["Si", "8i", 0, 0, 0.1728]], "relaxed_in": "r²SCAN", "starting_structure": "a calculated one from the Open Quantum Materials Database"}, "ground_state": {"method": "r²SCAN", "program": "dft", "energy_above_hull_meV_per_atom": 29, "magnetic_order": "none"}, "notes_on_the_results": {"notes": ["The free electrons' plasma energy is 1.82 eV (1.9 along a, 1.4 along b and 2.1 along c). The plasmon is given for light polarised along c, where the crystal conducts best. That polarisation's ε₁ first rises through zero at 0.35 eV, but with an ε₂ of 40 that is too damped to count as a plasmon. The lowest zero that is sharp, or has little loss, is the plasmon at 12.27 eV.", "Up to 8 eV, the mean ε₂ of the transitions between bands has a local peak of 18 at 2.1 eV. For light polarised along c, the ε₂ of the transitions between bands is already over 1 at 0.3 eV, the lowest energy that is looked at, so no onset is given. A clear window, in which it stays under 1 just above the plasmon, is looked for only where the plasmon lies under 5 eV.", "At 633 nm, by axis, ε is 13 + 21i along a, 7.1 + 4.4i along b and 13 + 24i along c. Depending on the polarisation, it reflects 50% along a, 25% along b and 52% along c, a contrast of 27 points.", "Between 0.5 and 5 eV, a small sphere of it in water absorbs with its most prominent peak at 0.94 eV, where its cross-section for each volume is 6.3 μm² per μm³ and ε is 0.52 + 9.1i for the polarisation that absorbs most. By 5 eV that cross-section has risen further, to 67. The sphere's plasmon needs ε₁ near −3.5 and a small ε₂.", "From 3.01 eV to 6.06 eV, ε₁ is negative for one polarisation and positive for another, and that is the widest of several such stretches. But to count as hyperbolic it has to be larger in size than ε₂ in both, and no such range is 0.05 eV wide. Within that stretch it comes nearest at 4.92 eV, where ε is −2.7 + 7.6i along a, 3.1 + 7.7i along b and −3.7 + 6.4i along c."]}, "run_times": {"this_property": ["r²SCAN single point with independent-particle optics (12 atoms, 200 k-points, 100-point k-mesh for the optics, 172 bands, k·p interpolation between the k-points): 2.9 min on 4 vCPUs (AMD EPYC)."]}}